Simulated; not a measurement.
{"formula": "Sr2Cu(HSeO3)2(SeO3)2", "space_group": "P-1", "property": "relaxed structure and formation energy", "method": {"name": "r²SCAN+U (U = 3 eV on Cu)", "program": "dft", "known_error": "On oxides, oxysalts and halides of mono- and divalent Cu in our tests, each left out of the fit of its elements' energies, it missed measured formation enthalpies by 0.02 eV per atom on average. Its competing phases and elements may have used one too. Put on one zero, their energies agreed within 0.13 meV per atom in nine of ten, but about one magnetic run in fifty ended in another state."}, "notes": ["The hull is built from a list of measured and predicted phases of these elements, in the same method. Most of those were relaxed by a learned potential and then loosely by DFT, which in a few left the potential's cell as it was.", "The energies of the metals with a U, and of O₂, F₂ and Cl₂, each have a shift that is fitted to measured formation enthalpies.", "A label such as Se1 counts that element's sites, in the structure's order.", "Its gap is called direct or indirect in the zone of the magnetic cell, which is twice as large as the crystal's primitive cell and folds its bands.", "In our tests on ten oxides and oxychlorides of divalent Cu, the gap in r²SCAN with a U missed measured ones by 0.4 eV on average, and was from 1.0 too narrow to 0.4 too wide.", "r²SCAN+U can choose the wrong magnetic order, or give one to a crystal that really has none."], "caution": "Some of these results are doubtful; see the notes after them.", "values": {"formation_energy_eV_per_atom": -1.531, "energy_above_hull_meV_per_atom": 0, "band_gap_eV": 2.52, "gap_is_direct": false, "least_direct_gap_eV": 2.58, "density_g_per_cm3": 4.15, "volume_Å3_per_atom": 14.26, "magnetic_order": "antiferromagnetic", "kind_of_order_is_decided_in_this_method": true, "net_moment_μB_per_formula_unit": 0.0, "dimensions_of_bonding": 3, "is_polar": false, "nearest_neighbours_Å": {"H–O": 0.99, "Se–O": 1.66, "Cu–O": 1.94, "Sr–O": 2.56}, "neighbours": {"Sr": "9 O at 2.56 to 2.90 Å", "Cu": "4 O (2 at 1.94 and 2 at 1.96 Å) [CuO₄ square]", "H": "1 O at 0.99 Å, facing 1 O at 1.89 Å (O–H···O 176°)", "Se1 and Se2": "3 O at 1.66 to 1.83 Å [SeO₃ trigonal pyramid]", "O1": "1 Se at 1.67 Å and 2 Sr at 2.56 and 2.58 Å", "O2": "1 Se at 1.66 Å and 1 Sr at 2.65 Å", "O3 and O4": "1 Se at 1.73 to 1.74 Å, 1 Cu at 1.94 to 1.96 Å (Se–O–Cu 114 to 122°) and 1 Sr at 2.64 to 2.68 Å", "O5": "1 Se at 1.68 Å and 3 Sr (1 at 2.57, 1 at 2.74 and 1 at 2.90 Å)", "O6": "1 H at 0.99 Å, 1 Se at 1.83 Å and 1 Sr at 2.71 Å"}, "shortest_distances_of_other_pairs_Å": {"Sr–Cu": 3.63}, "lowest_mixture_of_other_formulas": [{"formula": "Sr(HSeO3)2", "space_group": "P-1", "share_of_atoms": 0.524, "formation_energy_eV_per_atom": -1.518, "structure_is_from": "the Materials Project"}, {"formula": "SrCu(SeO3)2", "space_group": "C2/c", "share_of_atoms": 0.476, "formation_energy_eV_per_atom": -1.525, "structure_is_from": "the Materials Project"}], "energy_above_that_mixture_meV_per_atom": -10}, "structure": {"cell": {"a": 5.277, "b": 6.988, "c": 9.129, "alpha": 67.13, "beta": 75.51, "gamma": 80.35}, "sites": [["Sr", "2i", 0.1692, 0.192, 0.559], ["Cu", "1a", 0, 0, 0], ["H", "2i", 0.37, 0.5948, 0.2422], ["Se", "2i", 0.1956, 0.5479, 0.7789], ["Se", "2i", 0.3999, 0.0325, 0.1856], ["O", "2i", 0.1265, 0.532, 0.6154], ["O", "2i", 0.1322, 0.7973, 0.757], ["O", "2i", 0.2045, 0.8663, 0.1707], ["O", "2i", 0.3059, 0.1146, 0.8374], ["O", "2i", 0.3357, 0.9614, 0.3884], ["O", "2i", 0.4468, 0.4497, 0.2789]], "relaxed_in": "r²SCAN+U (U = 3 eV on Cu)", "before_relaxation": {"source": "a calculated one from the Materials Project", "space_group": "P-1", "cell": {"a": 5.383, "b": 7.29, "c": 9.211, "alpha": 68.1, "beta": 75.43, "gamma": 80.55}, "sites": [["Sr", "2i", 0.1668, 0.1903, 0.5609], ["Cu", "1a", 0, 0, 0], ["H", "2i", 0.3762, 0.5681, 0.2643], ["Se", "2i", 0.1902, 0.5595, 0.772], ["Se", "2i", 0.4021, 0.0289, 0.1876], ["O", "2i", 0.1152, 0.5342, 0.6127], ["O", "2i", 0.1186, 0.7997, 0.7515], ["O", "2i", 0.2026, 0.8715, 0.1706], ["O", "2i", 0.3024, 0.1135, 0.8372], ["O", "2i", 0.3402, 0.9599, 0.3911], ["O", "2i", 0.452, 0.4295, 0.293]]}}, "notes_on_the_results": {"notes": ["DFT reaches this structure both by itself and after a learned potential has taken the relaxation's first steps. No distortion of lower symmetry was looked for, except any that an order of spins or orbitals brings, so the crystal may be unstable against one.", "The formation energy is relative to fcc Sr (ferromagnetic in r²SCAN, unlike the real metal; the moments lower it by about 8 meV per atom), Cu's fitted energy, H₂ molecules, trigonal Se and O₂'s fitted energy.", "Learned potentials relaxed some other structures of this formula and put them higher, and DFT didn't calculate them, so one may still be lower.", "Occupations of the d shells' natural orbitals, out of 1 for each spin, with U = 3 eV on Cu: Cu, majority 1.00 × 2, 0.99 × 2, 0.98 and minority 1.00 × 2, 0.99, 0.98, 0.34.", "The electrons with a U may settle in several states, and this is the lowest that a search found in this cell."]}, "run_times": {"relaxation_and_ground_state": ["The learned potential PET-MAD, first guess at the structure, which DFT may not use (21 atoms): 23 s on 4 vCPUs (AMD EPYC).", "r²SCAN+U single point, 22 runs (spin-polarised): from 8 s (21 atoms, 36 k-points) to 41 s (42 atoms, 72 k-points) on 16 vCPUs (AMD EPYC), summing to 5.9 min.", "r²SCAN+U single point (21 atoms, 40 k-points, light settings): 16 s on 4 vCPUs (AMD EPYC).", "r²SCAN+U search for the lowest filling of the orbitals, 2 runs (21 atoms, 12 k-points, spin-polarised, light settings): 22 to 23 s each on 4 vCPUs (AMD EPYC).", "r²SCAN+U search for the lowest filling of the orbitals (42 atoms, 6 k-points, spin-polarised, light settings): 15 s on 16 vCPUs (AMD EPYC).", "r²SCAN+U relaxation, 2 runs (21 atoms, spin-polarised): 23 s (36 k-points, 7 steps) and 29 s (24 k-points, 8 steps) on 16 vCPUs (AMD EPYC).", "r²SCAN+U single point with band energies, 2 runs (42 atoms, 72 k-points, spin-polarised): 1.7 min (bands at 97 k-points) and 2.2 min (bands at 105 k-points) on 16 vCPUs (AMD EPYC).", "Together these used 3.0 vCPU-hours."]}}